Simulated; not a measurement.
{"formula": "Li2V2O3(PO4)2", "space_group": "P2_12_12", "property": "Bader charges", "method": {"name": "r²SCAN, with Bader's analysis of the density", "program": "our DFT code", "known_error": "In our tests on over 100 crystals, our DFT code's and VASP's mean charges of an element differed by 0.01 e in the median, and by about 0.3 e at most, in perchlorates, where our DFT code's match a calculation with all the electrons."}, "notes": ["Sites are numbered by element in the order of the structure's list, and are given only where an element's atoms differ by 0.05 e or more.", "A Bader charge is not an oxidation state: in a salt it's usually smaller, and in an alloy it also counts how the atoms share the space.", "Our own script averages the atoms' charges, and gives any maximum of the density on a bond between two like atoms of a non-metal or metalloid to those atoms.", "The remaining notes are on the crystal's structure and ground state.", "In our tests on thirteen oxides of pentavalent V, the gap in r²SCAN was from 13% narrower than the measured one to 30% wider, and more often wider."], "values": {"mean_charges_e": {"Li": 0.91, "V": 2.35, "P": 3.89, "O": -1.3}, "charges_of_unlike_sites_e": {"O1": -1.15, "O2": -1.56, "O3": -1.37, "O4": -1.38, "O5": -0.79, "O6": -1.47}, "mean_basin_volumes_Å3": {"Li": 3.3, "V": 7.2, "P": 2.9, "O": 17.0}}, "structure": {"cell": {"a": 7.829, "b": 10.594, "c": 5.285}, "sites": [["Li", "4c", 0.1092, 0.1229, 0.0501], ["V", "4c", 0.1979, 0.9524, 0.478], ["P", "4c", 0.0527, 0.6862, 0.6751], ["O", "2a", 0, 0, 0.3064], ["O", "4c", 0.0079, 0.2627, 0.9202], ["O", "4c", 0.0849, 0.3875, 0.5244], ["O", "4c", 0.1115, 0.791, 0.4876], ["O", "4c", 0.179, 0.0052, 0.7563], ["O", "4c", 0.2077, 0.5959, 0.71]], "relaxed_in": "r²SCAN", "starting_structure": "a calculated one from the Alexandria database"}, "ground_state": {"method": "r²SCAN", "program": "our DFT code", "energy_above_hull_meV_per_atom": 40, "magnetic_order": "none"}, "notes_on_the_results": {"notes": ["The basins leave out 2% of the cell, where the density is under 0.001 electrons per bohr³."]}, "run_times": {"this_property": ["Our DFT code, r²SCAN single point with Bader charges (34 atoms, 96 k-points): 25 s on 16 vCPUs (Intel Xeon)."]}}